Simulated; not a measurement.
{"material": "Fd-3m Ti₂C(111) on Pm-3m LaPd₃(111)", "family": "joints between two conductors", "design": {"substrate": "LaPd3", "film": "Ti2C", "fit": 1}, "method": "One abrupt interface between two stoichiometric slabs in vacuum, at 0 K, with the film strained to the substrate. Indices are on the axes of each space group's standard setting. Each crystal was relaxed beforehand in r²SCAN+rVV10 in VASP. The learned potential PET-MAD ranked its faces and endings, and with D3 chose the arrangement, and but for magnetic metals and some other magnets set the film's thinning and inner displacements and each slab's far face, which DFT holds as they are. r²SCAN+rVV10 in our DFT code (PAW, 480 eV, dipole correction) relaxed up to 6 Å on each side of the interface, and the same atoms of each slab alone, for up to three pairs of endings. The values are those of the pair with the highest work of separation less the cost of its two cuts, which is the potential's less what the bare slabs gain in DFT.", "check_against_measurements": {"summary": "The works were compared with published values for 30 pairs. The 6 pairs of solid elements, whose values rest on estimated surface energies, were 0.27 J/m² off (root mean square), but the 24 of a metal on a carbide, nitride or boride, mostly measured as liquid drops and then raised by 28% (the median by which the solid metals' calculated surface energies exceed their liquids' measured surface tensions), were 1.3 J/m² too high on average, and their differences hardly beat predicting none (1.15 against 1.26 J/m²). The work functions of 41 faces, nearly all of elements, were 0.31 eV off, and 0.11 eV too low on average. Works between other compounds, and the distance, are unchecked. About a fifth of the library was added after this comparison: most of its magnets, ordered alloys and semimetals, every crystal of over 24 atoms, and those with Pr, Nd or a noble gas.", "properties": {"work of separation": {"bar": "missed, with an error in a change of 1.18 J/m², against a bar of 0.45 and 1.44 for predicting no change", "least_change_taken_as_resolved": "1.45 J/m²"}, "contact potential": {"bar": "missed, with an error in a change of 0.41 eV, against a bar of 0.30 and 0.82 for predicting no change", "least_change_taken_as_resolved": "0.45 eV"}}}, "warnings": ["Nothing tests how far the two crystals would react in time, or whether this interface could be grown. Other faces, endings or oxygen contents can give very different values."], "substrate": {"formula": "LaPd3", "space_group": "Pm-3m", "lattice_lengths_A": [4.184, 4.184, 4.184], "face": "(111)", "cells_in_the_ending": 1, "outer_planes_before_relaxing": "LaPd₃, LaPd₃ at 2.4 Å", "on_the_relaxed_bare_face": "each element's outermost atom lies at a depth of 0.0 Å for La and 0.3 Å for Pd", "bare_work_function_eV": 3.68}, "film": {"formula": "Ti2C", "space_group": "Fd-3m", "lattice_lengths_A": [8.612, 8.612, 8.612], "face": "(111)", "cells_in_the_ending": 1, "outer_planes_before_relaxing": "Ti₄, C₃ at 1.2 Å, Ti₄ at 2.4 Å", "on_the_relaxed_bare_face": "each element's outermost atom lies at a depth of 0.0 Å for Ti and 1.2 Å for C", "note": "The lattice lengths are the unstrained crystal's, and the bare levels the strained film's.", "bare_work_function_eV": 4.76}, "fit": "1 cell of Ti₂C(111) on 1 of LaPd₃(111), with [01-1] along [10-1], in 30.3 Å² and 56 atoms; the film is strained by −2.8% and −2.8% in the plane and +1.4% along its normal", "values": {"work_of_separation_J_per_m2": 3.81, "shortest_distance_across_A": 2.71, "contact_potential_eV": 1.08}, "standard_errors": {}, "definitions": {"work_of_separation_J_per_m2": "The energy to part the interface into two relaxed slabs, with the film still strained.", "shortest_distance_across_A": "The shortest distance between an atom of the substrate and one of the film.", "contact_potential_eV": "The film's work function less the substrate's, on the bare faces that join."}, "search": ["the learned potential PET-MAD, with D3's dispersion, relaxed 32 placings of 2 pairs of endings, and has a work of separation of 4.17 J/m² for this one", "LaPd₃ ends, before relaxing and in one cell of its face, in LaPd₃, LaPd₃ at 2.4 Å", "Ti₂C ends, before relaxing and in one cell of its face, in Ti₄, C₃ at 1.2 Å, Ti₄ at 2.4 Å"], "other_endings": ["in the same DFT with Ti₂C ending in C, Ti₄ at 1.3 Å, C₃ at 2.5 Å, which ranks 0.19 J/m² behind: contact potential +1.54 eV and work of separation 3.61 J/m², with a bare work function of 5.22 eV for Ti₂C and C–Pd nearest across (its joined cell's furthest atom, of Pd, moved 0.19 Å)"], "bonding": "shortest distance across 2.71 Å (Ti–Pd, the film's atom first); contacts within 1.17 times their covalent radii and 0.7 Å of both atoms' shortest: Ti–Pd 29.7 per nm² at 2.71–2.88 Å, Ti–La 9.9 per nm² at 3.22–3.25 Å", "structure": {"cell_A": [[5.917, 0.0, 0.0], [-2.958, 5.124, 0.0], [0.0, 0.0, 40.32]], "symbols": "La Pd Pd Pd La Pd Pd Pd La Pd Pd Pd La Pd Pd Pd La Pd Pd Pd C Ti Ti Ti Ti C C C Ti Ti Ti Ti C Ti Ti Ti Ti C C C Ti Ti Ti Ti C Ti Ti Ti Ti C C C Ti Ti Ti Ti", "substrate_atoms": 20, "positions_from_the_learned_potential_A": [[-0.0, 3.43, 7.27], [4.42, 0.87, 7.51], [2.96, 3.4, 7.51], [1.5, 0.87, 7.5], [0.0, 0.0, 9.83], [1.45, 2.58, 9.81], [0.0, 5.09, 9.82], [-1.44, 2.59, 9.82], [2.96, 1.71, 12.23], [-1.48, 4.27, 12.23], [0.0, 1.71, 12.23], [1.48, 4.27, 12.23], [-0.0, 3.42, 14.68], [4.42, 0.86, 14.63], [2.95, 3.38, 14.63], [1.5, 0.88, 14.63], [2.96, 5.11, 16.83], [1.53, 2.53, 17.29], [2.97, 0.05, 17.29], [4.4, 2.52, 17.29], [1.47, 2.55, 33.05], [1.47, 0.92, 31.95], [0.06, 3.36, 31.95], [2.88, 3.36, 31.95], [4.43, 0.84, 31.84], [1.47, 4.26, 30.69], [2.95, 1.7, 30.69], [-0.01, 1.69, 30.69], [1.47, 2.55, 29.5], [4.43, 2.5, 29.46], [5.87, 0.01, 29.47], [2.99, 0.01, 29.46], [4.44, 0.84, 28.2], [1.47, 4.31, 26.94], [3.0, 1.67, 26.94], [-0.05, 1.66, 26.94], [-1.48, 4.26, 26.86], [4.44, 2.55, 25.7], [2.96, 5.11, 25.7], [-0.0, 5.11, 25.7], [4.44, 0.84, 24.54], [1.48, 0.79, 24.46], [-0.05, 3.42, 24.46], [3.0, 3.43, 24.46], [-1.48, 4.26, 23.2], [-1.49, 2.6, 21.93], [-2.91, 5.09, 21.93], [-0.04, 5.09, 21.94], [1.48, 2.55, 21.88], [1.49, 0.85, 20.7], [-0.0, 3.41, 20.71], [2.95, 3.4, 20.69], [-1.47, 4.26, 19.56], [1.46, 4.23, 19.53], [2.92, 1.72, 19.47], [0.02, 1.73, 19.52]], "relaxed_positions_A": [[-0.0, 3.43, 7.27], [4.42, 0.87, 7.51], [2.96, 3.4, 7.51], [1.5, 0.87, 7.5], [0.0, 0.0, 9.83], [1.45, 2.58, 9.81], [0.0, 5.09, 9.82], [-1.44, 2.59, 9.82], [2.96, 1.71, 12.23], [-1.48, 4.27, 12.23], [0.0, 1.71, 12.23], [1.48, 4.27, 12.23], [-0.0, 3.42, 14.69], [4.41, 0.87, 14.64], [2.96, 3.38, 14.64], [1.51, 0.87, 14.65], [2.96, 5.12, 16.84], [1.54, 2.52, 17.29], [2.97, 0.04, 17.32], [4.4, 2.53, 17.32], [1.48, 2.56, 33.12], [1.48, 0.93, 32.02], [0.07, 3.36, 32.02], [2.88, 3.36, 32.02], [4.44, 0.84, 31.92], [1.48, 4.26, 30.77], [2.96, 1.7, 30.77], [0.0, 1.7, 30.77], [1.48, 2.55, 29.58], [4.44, 2.5, 29.54], [5.87, 0.01, 29.54], [3.0, 0.01, 29.54], [4.44, 0.84, 28.28], [1.48, 4.31, 27.01], [3.01, 1.68, 27.01], [-0.04, 1.67, 27.01], [-1.47, 4.26, 26.94], [4.44, 2.55, 25.78], [2.96, 5.11, 25.77], [0.01, 5.11, 25.77], [4.44, 0.84, 24.61], [1.49, 0.79, 24.54], [-0.04, 3.43, 24.54], [3.01, 3.43, 24.54], [-1.48, 4.26, 23.27], [-1.49, 2.61, 21.98], [-2.91, 5.09, 22.0], [-0.05, 5.1, 21.99], [1.48, 2.56, 21.92], [1.47, 0.86, 20.75], [-0.01, 3.41, 20.75], [2.95, 3.41, 20.75], [-1.49, 4.27, 19.61], [1.46, 4.22, 19.54], [2.9, 1.74, 19.5], [0.03, 1.74, 19.54]], "largest_force_eV_per_A": 0.011}, "run_times": ["structure search with the learned potential PET-MAD and D3 (56 atoms): 91 s on 16 vCPUs (Intel Xeon).", "r²SCAN+rVV10 relaxation of a slab in our DFT code, 5 runs (20 to 56 atoms): 58 to 371 s each on 16 vCPUs (Intel Xeon).", "r²SCAN+rVV10 single point of a slab in our DFT code, 5 runs (20 to 56 atoms): 27 to 173 s each on 16 vCPUs (AMD EPYC, Intel Xeon)."]}